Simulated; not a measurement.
{"formula": "Ni3Sn4", "space_group": "C2/m", "property": "the elastic constants, and the bulk, shear and Young's moduli", "method": {"name": "small strains, starting from the crystal as relaxed in r²SCAN", "program": "our DFT code", "run_in": "r²SCAN", "as_run": ["Our DFT code strained the relaxed crystal, in r²SCAN."], "in_general": "The cell is strained slightly along each independent direction, its atoms are relaxed, and the elastic constants are read from the stresses, in the ground state's own method and magnetic order. The moduli are Hill's means for a dense polycrystal at 0 K. They say how a perfect crystal gives at first, and nothing of when it yields or breaks. Our DFT code, VASP or ABINIT gives the forces and stresses, and our own scripts fit the constants to them. Outside our DFT code they also relax the atoms, and they correct VASP's stress for its cutoff."}, "notes": ["Our DFT code strained the relaxed crystal, in r²SCAN."], "values": {"bulk_modulus_in_GPa": 113, "shear_modulus_in_GPa": 55, "Young's_modulus_in_GPa": 143}, "structure": {"cell": {"a": 12.181, "b": 4.06, "c": 5.2, "beta": 105.09}, "sites": [["Ni", "2a", 0, 0, 0], ["Ni", "4i", 0.2154, 0, 0.3362], ["Sn", "4i", 0.1722, 0, 0.8126], ["Sn", "4i", 0.4274, 0, 0.6864]], "relaxed_in": "r²SCAN", "starting_structure": "a measured one from the Crystallography Open Database"}, "notes_on_the_results": {"notes": ["Elastic constants in GPa (atoms relaxed under strains of about 2%, x along a and y in the plane of a and b): C₁₁ = 201, C₁₂ = 71.4, C₁₃ = 70.7, C₂₂ = 175, C₂₃ = 87.7, C₃₃ = 186, C₄₄ = 68.3, C₅₅ = 57.0, C₆₆ = 50.6, C₁₅ = −26.0, C₂₅ = 6.6, C₃₅ = −9.0, C₄₆ = 9.9.", "A polycrystal, by Hill's mean: bulk modulus 113 GPa, shear modulus 55.4 GPa, Young's modulus 143 GPa, Poisson's ratio 0.29."]}, "run_times": {"this_calculation": ["Our DFT code, r²SCAN relaxation in a fixed cell for the elastic constants, 5 runs (7 atoms, 3,757 k-points): from 72 s (4 steps) to 2.8 min (6 steps) on one H100 GPU, summing to 9.3 min.", "Our DFT code, r²SCAN relaxation in a fixed cell for the elastic constants, 3 runs (7 atoms, 3,757 k-points): from 2.4 min (4 steps) to 13 min (5 steps) on 16 vCPUs, summing to 21 min.", "Together these used 5.6 vCPU-hours and 9.3 min of an H100."]}}